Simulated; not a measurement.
{"formula": "AuZnBi", "space_group": "R-3m", "property": "electric field gradients and quadrupole couplings", "method": {"name": "r²SCAN+rVV10", "program": "dft", "known_error": "In our tests on 74 crystals, 83 quadrupole couplings of various elements lay typically 10% from the measured ones, and within 25% four times in five, though small ones can be far off."}, "notes": ["Spin–orbit coupling is left out, which can move the gradients at and beside Au and Bi. In our tests it moved some heavy elements' by next to nothing, and Bi's in Bi₂Se₃ by over half."], "caution": "Some of these results are doubtful; see the notes after them.", "structure": {"cell": {"a": 4.255, "c": 26.334}, "sites": [["Au", "6c", 0, 0, 0.1016], ["Zn", "6c", 0, 0, 0.1988], ["Bi", "6c", 0, 0, 0.3795]], "relaxed_in": "r²SCAN+rVV10", "starting_structure": "a calculated one from the Alexandria database"}, "values": {"sites": null}, "ground_state": {"method": "r²SCAN+rVV10", "program": "dft", "energy_above_hull_meV_per_atom": 110, "magnetic_order": "none"}, "notes_on_the_results": {"notes": ["The gradients are for atoms at rest. Vzz is the tensor's principal value of largest size, in 10²¹ V/m², and η its asymmetry. C_Q is the size of eQVzz/h, for ²⁰⁹Bi, which has spin 9/2 and Q = −422 mb (arXiv:2503.19488). None is given as a value, since a gradient at Bi didn't settle.", "The gradient at Bi didn't settle, since its Vzz of about −0.15 changes by 0.74 on a coarser mesh of k-points.", "Vzz at other sites: Au +2.36, Zn +0.08. Vzz at Au and Zn is unsure, since it changes much with the k-points.", "At another element's site that isn't called unsure, a coarser mesh of k-points may change the gradient by up to a quarter, or by 0.04 × 10²¹ V/m² where it is small."]}, "run_times": {"this_property": ["r²SCAN+rVV10 single point with electric field gradients, 2 runs (6 atoms, 800 eV cutoff): 22 s (1,350 k-points) and 36 s (3,200 k-points) on 16 vCPUs (AMD EPYC)."]}}